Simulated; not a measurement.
{"formula": "Rb2TiBr5", "space_group": "Pmmm", "property": "effective masses", "method": {"name": "r²SCAN+U+rVV10 without spin–orbit coupling or phonons, as the bare bands' conductivity masses, averaged over each edge's carriers at 300 K", "program": "The DFT code and BoltzTraP2 26.3.1"}, "notes": ["A carrier's mass is the harmonic mean over directions.", "The distance to the next band is the least at one k-point, among the states within 0.1 eV of the edge.", "The moments are held in their order, which a real crystal may have lost at 300 K. Another order, even of nearly the same energy, can halve or double a heavy mass.", "Values are capped at 50 mₑ. A heavier mass is only rough, and the interpolation's noise can make it far too light.", "These masses can depend strongly on the U, and with the same U two codes differed by a quarter in one of our tests. Real carriers in such a crystal may hop as small polarons, which are left out.", "The remaining notes are on the crystal's structure and ground state.", "In our tests on five chlorides and bromides, the gap in r²SCAN with a U was up to 1.5 eV too narrow.", "r²SCAN+U+rVV10 can choose the wrong magnetic order, or give one to a crystal that really has none.", "A U can give moments to a compound with one d electron that really has none, as it does the metal SrVO₃, and VO₂, whose ions really pair.", "With a U, an order of the d orbitals can distort a crystal far more than it really does."], "caution": "Some of these results are doubtful; see the notes after them.", "structure": {"cell": {"a": 5.166, "b": 7.384, "c": 7.449}, "sites": [["Rb", "1a", 0, 0, 0], ["Rb", "1g", 0, 0.5, 0.5], ["Ti", "1d", 0.5, 0, 0.5], ["Br", "1c", 0, 0, 0.5], ["Br", "4v", 0.5, 0.2449, 0.254]], "relaxed_in": "r²SCAN+U+rVV10 (U = 1.4 eV on Ti)", "starting_structure": "a calculated one, made by putting other elements into a structure from the Materials Project or the Crystallography Open Database and relaxing it with the learned potential PET-OMat"}, "values": {"electron_mass_mₑ": 11, "electron_masses_by_direction_mₑ": {"along a": 4.9, "along b": 18, "along c": "over 50"}, "electron_density_of_states_mass_mₑ": 8.7, "effective_density_of_conduction_states_at_300_K_per_cm3": 6.4e+20, "distance_to_the_next_conduction_band_of_its_spin_eV": 0.01, "hole_mass_mₑ": 16, "hole_masses_by_direction_mₑ": {"along a": 7.2, "along c": 20, "along b": "over 50"}, "hole_density_of_states_mass_mₑ": 10, "effective_density_of_valence_states_at_300_K_per_cm3": 8.3e+20, "distance_to_the_next_valence_band_of_its_spin_eV": 0.45}, "ground_state": {"method": "r²SCAN+U+rVV10", "program": "dft", "energy_above_hull_meV_per_atom": 34, "magnetic_order": "antiferromagnetic"}, "notes_on_the_results": {"notes": ["Electrons: 4.94 mₑ along a, 17.8 along b and 53 along c, with a harmonic mean of 10.8. Their density-of-states mass, with all bands and valleys, is 8.66 mₑ. At the edge's own wavevector, the next band of its spin lies 0.06 eV higher. Among the states within 0.1 eV of the edge, that vertical distance falls to about 0.01 eV.", "Holes: 7.18 mₑ along a, 19.9 along c and 1600 along b, with a harmonic mean of 15.8. Their density-of-states mass, with all bands and valleys, is 10.3 mₑ. At the edge's own wavevector, the next band of its spin lies 0.81 eV lower. Among the states within 0.1 eV of the edge, that vertical distance falls to about 0.45 eV.", "The magnetic cell is twice as large as the crystal's primitive cell. That folds the bands, so the next band can be the same one, brought from another wavevector.", "The remaining notes are on the crystal's structure and ground state.", "The crystal's structure is within 0.1 Å of space group P4/mmm.", "The crystal's relaxation began in space group P4/mmm with 8 atoms in the primitive cell, and didn't keep that symmetry."], "on_the_method": {"known_error": "We have no test on magnets or on bands as narrow as its electrons' and holes', whose masses depend strongly on the functional and the U, and whose real carriers often hop as small polarons."}}, "run_times": {"this_property": ["r²SCAN+U+rVV10 single point with band energies, 5 runs (16 atoms, 4×4×4 k-mesh, spin-polarised): from 24 s (bands at 147 k-points) to 2.7 min (bands at 320 k-points) on 16 vCPUs, summing to 6.2 min.", "BoltzTraP2, band interpolation and Boltzmann transport (16 atoms, 8 bands, 336 irreducible k-points): 3 s on 4 vCPUs (Intel Xeon).", "Together these used 1.7 vCPU-hours."]}}